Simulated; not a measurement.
{"material": "VGe₂ on diamond(111)", "family": "contacts to diamond", "design": {"semiconductor": "diamond", "face": "(111)", "contact": "VGe2", "termination": null}, "name": "VGe₂ on diamond(111)", "semiconductor": "diamond", "semiconductor_face": "(111)", "contact": "VGe2", "contact_structure": "CrSi₂ type", "contact_space_group": "P6_222", "spin": "none, so any magnetic order is left out", "terminating_element": null, "segregated_element": null, "method": "Periodic cells of alternating semiconductor and contact, each with two interfaces and its own orientation of the contact, which takes the strain. The learned potential PET-MAD chose each cell's endings and arrangement. Our DFT code then relaxed all but the semiconductor's middle in r²SCAN (PAW, 480 eV). A barrier joins r²SCAN's Fermi level to the bulk's HSE06 band edges through the electrostatic potential in that middle, with spin–orbit coupling in the valence edge. It and the interface energy are means of the cell's two interfaces. The interface energy is against the bulk semiconductor and the strained contact, whose strain energy is the learned potential's, at the chemical potentials given, which are in the middle of any range that is left free, and against the pure element for any added atoms. That with no reservoir has each cell at the potentials that favour it least, of those that the two crystals allow. A relaxation has settled once its forces are under 0.12 eV/Å and the next step promises under 0.03 eV, or once they are under 0.35 eV/Å and two steps have gained under 0.03 eV.", "check_against_measurements": {"summary": "This method failed its comparison with measurements on such contacts. Against published hole barriers of 38 contacts on bare or terminated diamond, it was 0.62 eV off (root mean square), and 0.31 eV too high on average. The difference between two contacts or terminations was 0.66 eV off, which ties with the 0.67 eV of predicting none. Compounds and interface energies are unchecked. That comparison came before terminated faces were made to keep their order, and a rerun of most of those cases was no better. The calculated gap is 5.30 eV, against a measured 5.47 (as quoted by Baumann and Nemanich, Journal of Applied Physics 83, 2072, 1998). So these values are this method's, and aren't known to be a real contact's.", "properties": {}}, "notes": ["with one cell, the barrier is that of the arrangement found, and another search could give a different one", "every interface is clean and at 0 K; the search lets the outer 3 to 4 Å of each crystal mix, which for a reactive metal can take up most or all of the contact, as that may be only 11 Å thick", "the search is short and can miss the lowest arrangement, and the barriers have no image lowering or band bending", "the k-mesh is shifted to leave out the zone's centre, so states at a band's very edge aren't sampled; a negative barrier means that the Fermi level lies in the band, and its size is rough", "VASP supplied the band edges' small steps from the k-mesh to the true extrema, and the spin–orbit shift"], "electron_barrier_eV": 3.82, "hole_barrier_eV": 1.48, "hse06_band_gap_eV": 5.3, "interface_energy_J_per_m2": 2.52, "interface_energy_with_no_reservoir_J_per_m2": 2.73, "values_are": "means over the cells", "cells_without_a_result": 0, "barrier_standard_error_eV": 0.14, "barrier_standard_error_is": "from the 0.14 eV by which such a contact's cells usually scatter", "chemical_potentials_against_the_elements_eV": {"C": 0.0, "V": -0.19, "Ge": -0.1}, "cells": [{"contact_face": "(0001)", "contact_strains_percent": [5.4, 5.4], "area_angstrom2": 22.0, "formula": "C72Ge16V11", "electron_barrier_eV": 3.82, "hole_barrier_eV": 1.48, "interface_energy_J_per_m2": 2.52, "k_mesh": [6, 6, 1], "largest_force_eV_per_angstrom": 0.272, "relaxation_settled": true, "thickest_mixed_layer_angstrom": 0.0, "contact_atoms": 27, "contact_atoms_over_3.6_angstrom_from_the_semiconductors": 21, "structure_from_the_learned_potential": {"lattice_angstrom": [[5.035, 0.0, 0.0], [-2.518, 4.361, 0.0], [1.704, -0.838, 37.405]], "species": ["V", "Ge", "Ge", "Ge", "V", "V", "C", "C", "C", "C", "C", "C", "C", "C", "C", "C", "C", "C", "C", "C", "C", "C", "C", "C", "C", "C", "C", "C", "C", "C", "C", "C", "C", "C", "C", "C", "C", "C", "C", "C", "C", "C", "C", "C", "C", "C", "C", "C", "C", "C", "C", "C", "C", "C", "C", "C", "C", "C", "C", "C", "C", "C", "C", "C", "C", "C", "C", "C", "C", "C", "C", "C", "C", "C", "C", "C", "C", "C", "V", "V", "Ge", "Ge", "Ge", "V", "Ge", "Ge", "V", "Ge", "V", "Ge", "Ge", "Ge", "V", "Ge", "Ge", "V", "Ge", "V", "Ge"], "cartesian_positions_angstrom": [[1.75, 3.541, -12.406], [1.736, 0.849, -12.333], [-0.794, 2.288, -12.33], [3.776, 0.648, -10.389], [1.215, 2.287, -10.283], [-1.206, 3.664, -10.244], [2.508, 2.911, -8.498], [1.264, 0.741, -8.499], [0.002, 2.908, -8.488], [3.782, 0.732, -8.425], [-1.258, 3.644, -8.011], [2.522, 1.458, -7.981], [0.001, 1.457, -7.977], [1.258, 3.641, -7.966], [-1.259, 3.634, -6.422], [2.516, 1.453, -6.42], [0.007, 1.451, -6.417], [1.262, 3.631, -6.416], [-1.257, 2.18, -5.92], [0.002, -0.002, -5.909], [2.519, -0.002, -5.911], [1.261, 2.181, -5.906], [-1.257, 2.182, -4.371], [1.259, 2.178, -4.363], [-0.0, 4.361, -4.363], [0.001, 0.0, -4.361], [1.259, 0.728, -3.847], [0.001, 2.906, -3.851], [3.777, 0.73, -3.85], [2.519, 2.905, -3.854], [1.259, 0.727, -2.313], [0.0, 2.907, -2.313], [3.777, 0.727, -2.313], [2.518, 2.907, -2.313], [2.518, 1.454, -1.799], [1.259, 3.634, -1.799], [0.0, 1.454, -1.799], [-1.259, 3.634, -1.799], [2.518, 1.454, -0.257], [1.259, 3.634, -0.257], [0.0, 1.454, -0.257], [-1.259, 3.634, -0.257], [-1.259, 2.18, 0.257], [-2.518, 4.361, 0.257], [1.259, 2.18, 0.257], [0.0, 4.361, 0.257], [-1.259, 2.18, 1.799], [-2.518, 4.361, 1.799], [1.259, 2.18, 1.799], [0.0, 4.361, 1.799], [0.0, 2.907, 2.313], [1.259, 0.727, 2.313], [2.518, 2.907, 2.313], [3.777, 0.727, 2.313], [-0.005, 2.909, 3.854], [1.255, 0.729, 3.851], [2.516, 2.907, 3.848], [3.773, 0.726, 3.848], [2.516, 1.454, 4.359], [-0.006, 1.452, 4.357], [1.259, 3.634, 4.362], [-1.266, 3.637, 4.36], [2.513, 1.454, 5.904], [1.256, 3.634, 5.912], [-1.264, 3.635, 5.909], [-0.001, 1.454, 5.906], [2.514, 0.003, 6.41], [3.773, 2.178, 6.407], [1.258, 2.18, 6.416], [2.515, 4.362, 6.419], [3.773, 2.177, 7.96], [-0.004, 4.357, 7.967], [1.253, 2.186, 7.977], [2.517, 4.361, 8.007], [-0.009, 2.907, 8.419], [3.766, 0.722, 8.482], [1.263, 0.735, 8.486], [2.518, 2.896, 8.492], [0.029, 0.028, 10.225], [2.59, 1.438, 10.294], [-0.108, 2.884, 10.382], [1.073, 4.28, 12.301], [1.063, 1.37, 12.319], [3.354, 2.789, 12.394], [3.52, 1.365, 14.473], [-1.587, 4.258, 14.471], [0.941, 2.839, 14.428], [-0.306, 3.493, 16.577], [-0.309, 0.639, 16.578], [2.203, 2.138, 16.568], [0.982, 4.258, 18.689], [0.93, 1.378, 18.693], [-1.567, 2.814, 18.693], [3.516, 1.377, 20.815], [-1.601, 4.242, 20.812], [0.948, 2.824, 20.806], [-0.307, 3.516, 22.932], [-0.292, 0.637, 22.952], [2.182, 2.132, 22.9]]}, "structure_relaxed_in_r2scan": {"lattice_angstrom": [[5.035, 0.0, 0.0], [-2.518, 4.361, 0.0], [2.122, -0.764, 37.626]], "species": ["V", "Ge", "Ge", "Ge", "V", "V", "C", "C", "C", "C", "C", "C", "C", "C", "C", "C", "C", "C", "C", "C", "C", "C", "C", "C", "C", "C", "C", "C", "C", "C", "C", "C", "C", "C", "C", "C", "C", "C", "C", "C", "C", "C", "C", "C", "C", "C", "C", "C", "C", "C", "C", "C", "C", "C", "C", "C", "C", "C", "C", "C", "C", "C", "C", "C", "C", "C", "C", "C", "C", "C", "C", "C", "C", "C", "C", "C", "C", "C", "V", "V", "Ge", "Ge", "Ge", "V", "Ge", "Ge", "V", "Ge", "V", "Ge", "Ge", "Ge", "V", "Ge", "Ge", "V", "Ge", "V", "Ge"], "cartesian_positions_angstrom": [[1.39, 3.476, -12.452], [1.423, 0.76, -12.39], [-1.152, 2.232, -12.382], [3.769, 0.598, -10.414], [1.267, 2.229, -10.243], [-1.259, 3.69, -10.289], [2.51, 2.9, -8.495], [1.264, 0.73, -8.498], [0.013, 2.896, -8.497], [3.78, 0.72, -8.42], [-1.255, 3.63, -8.014], [2.523, 1.449, -7.983], [0.001, 1.446, -7.984], [1.262, 3.63, -7.969], [-1.254, 3.636, -6.43], [2.521, 1.452, -6.42], [0.004, 1.452, -6.422], [1.258, 3.632, -6.412], [-1.255, 2.182, -5.921], [0.004, -0.002, -5.915], [2.519, 0.0, -5.906], [1.262, 2.176, -5.915], [-1.257, 2.182, -4.373], [1.26, 2.182, -4.372], [-0.001, 4.36, -4.359], [0.004, -0.002, -4.368], [1.259, 0.73, -3.855], [0.002, 2.904, -3.855], [3.78, 0.728, -3.859], [2.52, 2.905, -3.855], [1.259, 0.727, -2.313], [0.0, 2.907, -2.313], [3.777, 0.727, -2.313], [2.518, 2.907, -2.313], [2.518, 1.454, -1.799], [1.259, 3.634, -1.799], [0.0, 1.454, -1.799], [-1.259, 3.634, -1.799], [2.518, 1.454, -0.257], [1.259, 3.634, -0.257], [0.0, 1.454, -0.257], [-1.259, 3.634, -0.257], [-1.259, 2.18, 0.257], [-2.518, 4.361, 0.257], [1.259, 2.18, 0.257], [0.0, 4.361, 0.257], [-1.259, 2.18, 1.799], [-2.518, 4.361, 1.799], [1.259, 2.18, 1.799], [0.0, 4.361, 1.799], [0.0, 2.907, 2.313], [1.259, 0.727, 2.313], [2.518, 2.907, 2.313], [3.777, 0.727, 2.313], [-0.003, 2.906, 3.859], [1.256, 0.726, 3.856], [2.514, 2.906, 3.856], [3.774, 0.728, 3.856], [2.514, 1.452, 4.369], [-0.002, 1.451, 4.372], [1.257, 3.636, 4.368], [-1.263, 3.634, 4.369], [2.513, 1.452, 5.911], [1.257, 3.632, 5.916], [-1.263, 3.633, 5.918], [-0.002, 1.451, 5.92], [2.515, 0.0, 6.419], [3.77, 2.176, 6.418], [1.257, 2.179, 6.423], [2.515, 4.359, 6.432], [3.777, 2.175, 7.974], [-0.003, 4.358, 7.98], [1.257, 2.182, 7.984], [2.517, 4.361, 8.019], [-0.005, 2.905, 8.42], [3.765, 0.726, 8.498], [1.274, 0.738, 8.503], [2.521, 2.891, 8.498], [0.036, -0.016, 10.25], [2.517, 1.46, 10.299], [-0.121, 2.88, 10.412], [1.07, 4.317, 12.342], [1.055, 1.359, 12.371], [3.342, 2.859, 12.466], [3.553, 1.409, 14.529], [-1.527, 4.282, 14.542], [1.007, 2.871, 14.453], [-0.239, 3.551, 16.654], [-0.259, 0.668, 16.652], [2.243, 2.144, 16.65], [1.001, 4.302, 18.793], [0.993, 1.389, 18.796], [-1.525, 2.849, 18.785], [3.544, 1.392, 20.936], [-1.536, 4.279, 20.94], [0.989, 2.86, 20.921], [-0.265, 3.55, 23.098], [-0.236, 0.677, 23.109], [2.227, 2.126, 23.039]]}}], "notes_on_the_results": {"notes": ["the search could add or remove atoms at the chemical potentials given, as if from a reservoir, and the interface energy includes what that gained; had the two crystals been their only source, with pure elements left over, the same cells would give 2.73 J/m², or less if those elements reacted in turn"]}, "run_times": ["structure search with the learned potential PET-MAD (99 atoms): 668 s on 16 vCPUs (AMD EPYC).", "r²SCAN relaxation in our DFT code (99 atoms): 231 s on 16 vCPUs (AMD EPYC).", "r²SCAN single point in our DFT code (99 atoms): 260 s on 16 vCPUs (AMD EPYC)."]}